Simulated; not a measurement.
{"formula": "CuMg14CoO16", "space_group": "Pmmm", "property": "Bader charges", "method": {"name": "r²SCAN+U (U = 2.3 eV on Co), with Bader's analysis of the density", "program": "our DFT code", "known_error": "In our tests on over 100 crystals, our DFT code's and VASP's mean charges of an element differed by 0.01 e in the median, and by about 0.3 e at most, in perchlorates, where our DFT code's match a calculation with all the electrons."}, "notes": ["Sites are numbered by element in the order of the structure's list, and are given only where an element's atoms differ by 0.05 e or more.", "A Bader charge is not an oxidation state: in a salt it's usually smaller, and in an alloy it also counts how the atoms share the space.", "Our own script averages the atoms' charges, and gives any maximum of the density on a bond between two like atoms of a non-metal or metalloid to those atoms.", "The remaining notes are on the crystal's structure and ground state.", "r²SCAN binds monovalent Cu in oxides too weakly against divalent Cu and the metal, by about 0.1 eV for each Cu atom in our test against measurement. So it makes Cu₂O unstable against CuO and Cu, though the real one is stable.", "r²SCAN+U can choose the wrong magnetic order, or give one to a crystal that really has none."], "caution": "The crystal's structure or ground state is in some doubt; see the notes after the results.", "structure": {"cell": {"a": 4.201, "b": 8.484, "c": 8.366}, "sites": [["Cu", "1a", 0, 0, 0], ["Mg", "1e", 0, 0.5, 0], ["Mg", "1g", 0, 0.5, 0.5], ["Mg", "2o", 0.5, 0.2507, 0], ["Mg", "2p", 0.5, 0.2497, 0.5], ["Mg", "2s", 0.5, 0, 0.2476], ["Mg", "2t", 0.5, 0.5, 0.2497], ["Mg", "4u", 0, 0.2506, 0.2475], ["Co", "1c", 0, 0, 0.5], ["O", "1b", 0.5, 0, 0], ["O", "1d", 0.5, 0, 0.5], ["O", "1f", 0.5, 0.5, 0], ["O", "1h", 0.5, 0.5, 0.5], ["O", "2m", 0, 0.2606, 0], ["O", "2n", 0, 0.2494, 0.5], ["O", "2q", 0, 0, 0.2428], ["O", "2r", 0, 0.5, 0.2525], ["O", "4v", 0.5, 0.2486, 0.2504]], "relaxed_in": "r²SCAN+U (U = 2.3 eV on Co)", "starting_structure": "a calculated one from the Materials Project"}, "values": {"mean_charges_e": {"Cu": 1.11, "Mg": 1.74, "Co": 1.32, "O": -1.68}, "charges_of_unlike_sites_e": {"O1": -1.54, "O2": -1.6, "O3": -1.74, "O4": -1.74, "O5": -1.68, "O6": -1.67, "O7": -1.55, "O8": -1.74, "O9": -1.74}, "mean_basin_volumes_Å3": {"Cu": 8.8, "Mg": 4.5, "Co": 8.9, "O": 13.6}}, "ground_state": {"method": "r²SCAN+U", "program": "our DFT code", "energy_above_hull_meV_per_atom": 14, "magnetic_order": "antiferromagnetic"}, "notes_on_the_results": {"notes": ["The remaining notes are on the crystal's structure and ground state.", "The crystal has moments on Cu, which has no U, and in our tests on such compounds the gap in r²SCAN+U was typically a third of HSE06's."]}, "run_times": {"this_property": ["Our DFT code, r²SCAN+U single point with Bader charges (64 atoms, 250 k-points, spin-polarised): 5.1 min on 32 vCPUs (Intel Xeon)."]}}